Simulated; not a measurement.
{"formula": "CeSn3", "space_group": "Pm-3m", "property": "surface energy and work function", "of": {"face": "(1 1 0)", "terminations": ["2 Sn, with CeSn at 1.68 Å beneath it as cut", "CeSn, with 2 Sn at 1.68 Å beneath it as cut"]}, "method": {"name": "r²SCAN on a slab", "program": "dft", "known_error": "In our r²SCAN tests on four faces of Fe and Ni, work functions were 0.25 to 1.0 eV too low, and Fe's mean surface energy matched measurement; other magnets' are untested."}, "notes": ["The slab was started in the crystal's magnetic order, and no other was tried at the face.", "Its f electrons can settle in other orbitals than the crystal's, which isn't checked directly. In our tests that moved a metal's surface energy by about 0.1 J/m², and made an oxide's far too high.", "The surface stress is rough: in our test on one face of a metal, it went from 0.8 to 1.9 N/m with the mesh and the thickness.", "The moments are sizes, for each element's outermost atoms, however deep those lie. Each is within a sphere whose radius is about 0.4 of its atom's shortest bond, so a change in that bond at the face changes the value by that alone.", "The cut breaks 19.0 Ce–Sn (3.34 to 3.36 Å) and 19.0 Sn–Sn (3.34 to 3.36 Å) bonds per nm², for the two new faces together.", "The slab's two sides differ, so its energy and stress are their means, and any pair of numbers is in the order of the terminations.", "The slab is bare and stoichiometric. A learned potential (PET-OMat) chose its cut and starting positions, from which r²SCAN relaxed it, with its middle held. A reconstruction may have been missed, and no other thickness was tried.", "The values leave out spin–orbit coupling.", "The remaining notes are on the crystal's structure and ground state.", "r²SCAN leaves the 4f electron of trivalent Ce at the Fermi level, which can make an insulator a metal. A partly filled 4f shell has several states in r²SCAN, and a calculation can end in one that is up to 0.1 eV per atom above the lowest.", "r²SCAN can give a metal moments that are too large, or that the real one lacks, and can choose the wrong order."], "caution": "Some of these results are doubtful; see the notes after them.", "structure": {"cell": {"a": 4.737}, "sites": [["Ce", "1a", 0, 0, 0], ["Sn", "3c", 0, 0.5, 0.5]], "relaxed_in": "r²SCAN", "starting_structure": "a measured one from the Crystallography Open Database", "slab": {"atoms": 16, "thickness_A": 13.5, "surface_cell": {"a": 4.7, "b": 6.73, "gamma": 90.0}}}, "values": {"mean_surface_energy_J_per_m2": 0.72, "work_function_eV": [4.23, 3.29], "mean_tensile_surface_stress_averaged_over_directions_N_per_m": 0.7, "outer_atoms_move_out_from_slab_middle_A": [{"Sn": -0.11}, {"Ce": -0.21, "Sn": 0.13}], "moment_within_spheres_of_topmost_atoms_μB": [{"Ce": 1.0}, {"Ce": 1.06}], "their_moment_within_spheres_in_the_crystal_μB": [{"Ce": 0.94}, {"Ce": 0.94}]}, "ground_state": {"method": "r²SCAN", "program": "dft", "energy_above_hull_meV_per_atom": 0, "magnetic_order": "ferromagnetic", "kind_of_order_is_decided_in_this_method": false}, "notes_on_the_results": {"notes": ["Those differ slightly, which adds to the error of any difference between the runs, and can by itself fail a check.", "The final run, on a finer mesh than the relaxation's, leaves forces of up to 0.08 eV/Å, so the moves are rough.", "Another cut of this face gives 0.74 J/m².", "Another cut of this face gives 0.71 J/m².", "The remaining notes are on the crystal's structure and ground state.", "The magnetic order is undecided, since the lowest states are too close to rank with confidence.", "A distortion to a lower symmetry strains the crystal by up to 0.8%, which is averaged out in the structure that is given.", "Spin–orbit coupling takes the ground state's density of states at the Fermi level from 0.76 to 0.31 per eV per atom. So large a change may come from a sharp peak, and is then unreliable."]}, "run_times": {"this_property": ["The learned potential PET-OMat, first guess at the structure, which DFT may not use (8 atoms): 10 s on 4 vCPUs (AMD EPYC).", "The learned potential PET-OMat, screening and relaxations of candidate slabs, 3 runs (at most 96 atoms): from 25 s (1 face) to 66 s (9 faces) on 16 vCPUs, summing to 2.1 min.", "r²SCAN relaxation in a fixed cell, 5 runs (spin-polarised, cell with vacuum): from 8.7 min (16 atoms, 48 k-points, 4 steps) to 33 min (32 atoms, 24 k-points, 4 steps) on 16 vCPUs (AMD EPYC), summing to 98 min.", "r²SCAN single point, 5 runs (spin-polarised): from 8.7 min (16 atoms, 540 k-points) to 31 min (32 atoms, 54 k-points, cell with vacuum) on 16 vCPUs, summing to 76 min.", "r²SCAN single point (8 atoms, 1,080 k-points, spin-polarised): 31 min on 4 vCPUs (Intel Xeon Platinum 8175M).", "r²SCAN single point (32 atoms, 54 k-points, spin-polarised, cell with vacuum): 61 s on one H100 GPU.", "r²SCAN relaxation in a fixed cell (24 atoms, 36 k-points, spin-polarised, cell with vacuum, 5 steps): 7.2 min on 4 vCPUs (Intel Xeon Platinum 8259CL).", "r²SCAN single point, 2 runs (spin-polarised): 2.3 min (8 atoms, 1,134 k-points) and 6.6 min (24 atoms, 81 k-points, cell with vacuum) on 4 vCPUs (Intel Xeon).", "r²SCAN single point (8 atoms, 1,080 k-points, spin-polarised): 43 s on 16 vCPUs (AMD EPYC).", "Together these used 50 vCPU-hours and 61 s of an H100.", "These runs were for 6 cuts of its faces together."]}}